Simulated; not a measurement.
{"formula": "AgIn2SbTe2", "space_group": "Cmc2_1", "property": "point defect", "of": {"defect": "Te vacancy"}, "method": {"name": "HSE06 supercell at one k-point, with the atoms held where r²SCAN+rVV10 left them after a search in PBEsol, and corrected for its size", "program": "VASP 6.6.1, with our DFT code for the band gap and the permittivities, and pydefect 0.10.1 for the correction", "known_error": "Seven anion vacancies' levels were 0.5 eV from measured ones on average."}, "notes": ["Only the nearest neighbours are listed, so longer bonds may be left out.", "The remaining notes are on the crystal's structure and ground state.", "r²SCAN+rVV10 puts Cu's and Ag's filled d levels too high, so such a compound's gap is typically 0.6 to 1.1 eV too narrow, and can close."], "caution": "Some of these results are doubtful; see the notes after them.", "structure": {"cell": {"a": 13.727, "b": 7.895, "c": 7.571}, "sites": [["Ag", "4a", 0, 0.1789, 0], ["In", "8b", 0.154, 0.3202, 0.4859], ["Sb", "4a", 0, 0.1376, 0.3532], ["Te", "8b", 0.168, 0.3369, 0.8666]], "relaxed_in": "r²SCAN+rVV10", "starting_structure": "a calculated one from the Alexandria database"}, "values": {"host_band_gap_eV": 0.47, "stable_charges": null, "transition_levels": [{"charges": "0/-2", "above_valence_band_eV": null, "below_conduction_band_eV": null}]}, "ground_state": {"method": "r²SCAN+rVV10", "program": "our DFT code", "energy_above_hull_meV_per_atom": 85, "magnetic_order": "none"}, "notes_on_the_results": {"notes": ["Charges from +2 to −4 were calculated, in a supercell of 48 atoms whose images lie 10.9 Å apart. There, at one mean-value k-point, away from Γ, VASP relaxed 20 defect structures with PBEsol, and then, with r²SCAN+rVV10, the best at each charge that the defect held. A relaxation stops, often at its first step in the second functional, once it is predicted to gain under 4 meV more in the first or 8 meV in the second, and that gain is counted. One that runs out of steps may have up to 50 meV left. The size correction (after Kumagai and Oba) uses a static permittivity of 13.1 to 16.0 by axis, from our DFT code's perturbation theory with r²SCAN. That functional gives this crystal a direct gap of only 0.37 eV, so the permittivity is a rough one, from a coarse k-mesh that avoids the points of high symmetry.", "VASP then ran HSE06 on four of the defect's structures and on the perfect cell, with the atoms held. Those are the states that were stable in r²SCAN or might become so, and the hybrid hasn't tested any other charge. The valence-band top is the perfect cell's highest level, moved by r²SCAN's step from its k-point to the true top, and the gap of 0.5 eV is HSE06's by our DFT code. These values leave out spin–orbit coupling, which narrows the ground state's gap by 0.08 eV.", "A carrier is widely spread in the hybrid. In so small a cell its exchange with itself and the size correction then make its level too deep, so that isn't settled. In our tests such acceptors came out 0.15 to 0.35 eV deeper than measured.", "As the Fermi level rises through the gap, the defect's charge seems to go from 0 to −2. (0/−2) isn't settled, and came out 0.18 eV above the valence-band top and 0.29 eV below the conduction-band bottom. It takes more than one electron at once, but there the charge −1 lies 0.03 eV higher, so near that a negative U isn't shown. No positive state was found to be stable in the gap (though the crossing (+2/0) lies only 0.03 eV inside the valence band).", "Counting from the valence-band top, the study from r²SCAN+rVV10's energies, in the same gap, has (0/−2) at 0.02 eV. Not all of that study's levels are settled.", "At a charge of 0, one Ag atom nearby moves 1.4 Å towards the site, and then has 3 In at 2.89 to 3.03 Å and 2 Sb at 2.92 to 2.98 Å. At a charge of −2, one In atom nearby moves 1.6 Å towards the site, and then has 1 Ag at 2.86 Å, 1 Sb at 2.99 Å, 1 Te at 3.06 Å and 1 In at 3.15 Å, while one other In atom moves 1.3 Å towards the site.", "At a charge of 0 a carrier has a wide orbital, which in so small a cell gains up to 0.08 eV too much by exchange with itself, so it may be bound that much less.", "That near the conduction-band bottom, and at so high a charge, (0/−2) may not lie in the gap at all, given the error of the correction for the cell's size.", "The study in r²SCAN has these doubts, which the hybrid hasn't tested. With the Fermi level at the valence-band top, Sb on Te's site and a distant vacancy of Sb together cost 0.7 eV less, so there this vacancy may turn into such a pair."]}, "run_times": {"this_property": ["Our DFT code, r²SCAN single point, 2 runs (12 atoms): 17 s (3×3×3 k-mesh) and 32 s (96 k-points) on 4 vCPUs (AMD EPYC).", "Our DFT code, r²SCAN single point with band energies (12 atoms, 72 k-points, bands at 76 k-points): 24 s on 16 vCPUs (AMD EPYC).", "Our DFT code, r²SCAN single point with band energies, 5 runs (12 atoms, 72 k-points): from 34 s (bands at 7 k-points) to 37 s (bands at 10 k-points) on 4 vCPUs (AMD EPYC), summing to 2.9 min.", "Our DFT code, HSE06 single point with band energies, 2 runs (12 atoms, 36 k-points): 3.8 min (bands at 4 k-points) and 5.8 min (bands at 3 k-points) on 16 vCPUs (Intel Xeon).", "Our DFT code, HSE06 single point (12 atoms, 36 k-points): 4.2 min on 16 vCPUs (Intel Xeon).", "Our DFT code, r²SCAN single point with band energies (12 atoms, 60 k-points, bands at 4 k-points): 22 s on 4 vCPUs (Intel Xeon).", "Our DFT code, r²SCAN DFPT permittivity and Born charges with their ground state (12 atoms, 3×3×3 k-mesh): 3.1 min on 16 vCPUs (AMD EPYC).", "Our DFT code, r²SCAN DFPT Γ-point phonons with their ground state (12 atoms, 3×3×3 k-mesh): 54 min on 16 vCPUs (Intel Xeon).", "pydefect, finite-size charge corrections, 26 runs: 2 to 3 s each on 4 vCPUs, summing to 58 s.", "Its runs, timed or not, include those on the perfect crystal, and the semilocal search for the defect's structures."]}}